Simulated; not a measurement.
{"formula": "V3Ga2N", "space_group": "P4_132", "property": "phonon-limited electrical resistivity", "method": {"name": "An attempt at harmonic phonons and their coupling to the electrons by linear response in r²SCAN, without spin–orbit coupling, and then at the Boltzmann equation, whose result our own script scales to the converged plasma energy", "program": "dft"}, "notes": ["The DFT code relaxed the crystal again in r²SCAN, where its volume is the same. Linear response gave its harmonic phonons and their coupling to the electrons, on a mesh that stands for a supercell 11 Å wide. The electrons' smearing of 0.4 eV, with which the phonons were calculated, can hide a weak charge-density wave. For the sums over the Fermi surface, the phonons and their coupling were interpolated onto a much denser mesh."], "caution": "Some of these results are doubtful; see the notes after them.", "values": {"resistivity_300K_microohm_cm": null}, "structure": {"cell": {"a": 6.557}, "sites": [["V", "12d", 0.125, 0.2071, 0.4571], ["Ga", "8c", 0.0691, 0.0691, 0.0691], ["N", "4a", 0.375, 0.375, 0.375]], "relaxed_in": "r²SCAN", "starting_structure": "a calculated one from the Materials Project"}, "ground_state": {"method": "r²SCAN", "program": "dft", "energy_above_hull_meV_per_atom": 5, "magnetic_order": "none"}, "notes_on_the_results": {"notes": ["No value is given. It is a semimetal or a poor metal, with a plasma energy of 1.2 eV in r²SCAN, whose few carriers depend too much on the functional and the mesh.", "The run's numbers follow all the same. They may be far off.", "By the Boltzmann equation, phonons give a perfect crystal 222 μΩ cm at 300 K.", "Carriers, in r²SCAN: a plasma energy of 1.18 eV, 0.28 states per eV per atom at the Fermi level, and a root mean square speed of 0.15 × 10⁶ m/s. The density of states is averaged over much less than 0.1 eV, and a mean over that range differs from it.", "Scattering: λ = 0.23, and λ_tr = 0.24 with each collision counted by how much it turns the current. Half of λ_tr comes from phonons under 24.5 meV. The lifetime, by Drude's formula, is 15.9 fs.", "In μΩ cm, the resistivity is 1207 λ_tr over the square of the plasma energy in eV, times 0.91 for how fully 300 K excites the phonons, and times 1.18 for the rest: the current favours the states that scatter least, and the bands change within kT of the Fermi level. With only the temperature and the phonons' excitation changed, as in Ziman's formula, it rises by 0.395% per K at 300 K, and falls to 22.9 μΩ cm at 77 K, where that formula errs high. Half of the resistivity at 77 K comes from phonons under 19.9 meV.", "The mean free path, weighted by the current, is 2.23 nm. That is so short that a real crystal's resistivity would begin to saturate, below this value. A square wire 8 nm wide along an edge of the cubic cell would have 267 μΩ cm, if its walls scatter every electron diffusely. Wires in other directions may differ: in our two tests on cubic metals, they gave up to 7% more in NiAl, and about twice as much in ReO₃.", "By Drude's formula, the resistivity is scaled from the plasma energy on the Fermi surface's mesh to the converged one. The mean free path isn't scaled, and its change with the mesh isn't given. With an eighth of the points on the mesh for the Fermi surface, the resistivity comes out within 1%, and the wire's differs by 1%. The density of states on the mesh for the Fermi surface is 24% below the converged one, so λ is probably about as much too low. The figure that is given for the states at the Fermi level is the converged one, and not the mesh's. The phonons' own mesh wasn't refined. At q = (0.5, 0, 0) and q = (0.5, 0.5, 0.5) in the reciprocal axes of the cell that is given, where a distortion would double the primitive cell, the phonons are merely interpolated, so an instability there could be missed."], "on_the_method": {"known_error": "In our tests it gave 0.35 to 1.6 times the measured resistivities of 37 compounds, and typically 0.85 times. Those runs had passed the checks that this one failed."}}, "run_times": {"this_property": ["r²SCAN single point (24 atoms, 32 k-points): 9 s on 4 vCPUs (AMD EPYC).", "r²SCAN single point (24 atoms, 500 k-points): 14 s on 16 vCPUs (AMD EPYC).", "r²SCAN relaxation (24 atoms, 128 k-points, 2 steps): 9 s on 16 vCPUs (AMD EPYC).", "r²SCAN DFPT electron–phonon coupling with its ground state, Boltzmann resistivity and Eliashberg equations (24 atoms, 108 k-points, 4-point q-mesh, 2,048-point fine k- and q-mesh): 25 min on 60 vCPUs (AMD EPYC).", "Together these used 25 vCPU-hours."]}}